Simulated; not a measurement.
{"formula": "C16H22ORu", "space_group": "P-1", "property": "relaxed structure and formation energy", "method": {"name": "r²SCAN+rVV10", "program": "dft", "known_error": "On molecular and organic crystals with hydrogen in our tests, none with a Hubbard U, it put 14 formation energies 0.1 eV per atom below their measured enthalpies, and made volumes 5% too small, on average. Its competing phases and elements may have used any of our builds. Put on one zero, their energies agreed within 0.13 meV per atom in nine of ten, but about one magnetic run in fifty ended in another state."}, "notes": ["The hull is built from a list of measured and predicted phases of these elements, in the same method. Most of those were relaxed by a learned potential and then loosely by DFT, which in a few left the potential's cell as it was.", "In our tests the cohesive energies of 22 transition metals missed by 0.4 eV per atom on average, and a compound carries its elements' errors in proportion.", "The formation energy leaves out zero-point energy, which matters with so much hydrogen.", "The cohesive energy is relative to free atoms, and not to free molecules.", "An organic compound can lie far above the hull and still keep, since its bonds change only over high barriers.", "The groups are judged by their atoms' distances, and leave out bonds to metals.", "A label such as H1 counts that element's sites, in the structure's order.", "The formation energy is relative to hcp Ru, H₂ molecules, graphite and O₂ molecules.", "Our list of phases has no other structure of this formula, so none was compared.", "In a crystal of molecules, the gap in r²SCAN+rVV10 was typically 35 to 45% narrower than by G₀W₀ in our tests."], "values": {"formation_energy_eV_per_atom": -0.097, "energy_above_hull_meV_per_atom": 144, "cohesive_energy_eV_per_atom": 4.7, "band_gap_eV": 3.63, "gap_is_direct": true, "least_direct_gap_eV": 3.63, "density_g_per_cm3": 1.71, "volume_Å3_per_atom": 8.04, "magnetic_order": "none", "covalent_groups_of_non_metals_per_formula_unit": {"C9H12": 1, "C6H10": 1, "CO": 1}, "dimensions_of_bonding": 0, "is_polar": false, "nearest_neighbours_Å": {"H–C": 1.08, "C–O": 1.15, "C–C": 1.4, "Ru–C": 1.88}, "neighbours": {"Ru": "9 C (1 at 1.88 and 8 at 2.15 to 2.28 Å) [2 more C at 3.00 to 3.07 Å]", "H1, H2, H3, H4, H5, H6, H7, H8, H9, H10, H11, H12, H13, H14, H15, H16, H17, H18, H19, H20, H21 and H22": "1 C at 1.08 to 1.10 Å", "C1, C9 and C16": "2 H at 1.09 to 1.10 Å (106 to 107° apart) and 2 C at 1.51 to 1.53 Å (C–C–C 107°)", "C2, C5, C14 and C15": "1 H at 1.08 to 1.09 Å, 2 C at 1.40 to 1.53 Å (C–C–C 121 to 123°) and 1 Ru at 2.22 to 2.28 Å", "C3 and C12": "2 H at 1.09 Å (113 to 114° apart), 1 C at 1.44 Å and 1 Ru at 2.15 to 2.17 Å (C–C–Ru 74°)", "C4 and C6": "3 C at 1.42 to 1.50 Å and 1 Ru at 2.23 to 2.25 Å", "C7 and C10": "3 H at 1.09 to 1.10 Å and 1 C at 1.50 Å", "C8 and C11": "1 H at 1.09 to 1.10 Å and 3 C at 1.53 Å", "C13": "1 O at 1.15 Å and 1 Ru at 1.88 Å (O–C–Ru 176°)", "O": "1 C at 1.15 Å"}, "lowest_mixture_of_other_formulas": [{"formula": "CH4", "space_group": "I-43m", "share_of_atoms": 0.625, "formation_energy_eV_per_atom": -0.258, "structure_is_from": "the Materials Project"}, {"formula": "C", "share_of_atoms": 0.275}, {"formula": "H2O", "space_group": "R-3", "share_of_atoms": 0.075, "formation_energy_eV_per_atom": -1.067, "structure_is_from": "the Materials Project"}, {"formula": "Ru", "share_of_atoms": 0.025}], "energy_above_that_mixture_meV_per_atom": 144}, "structure": {"cell": {"a": 7.254, "b": 8.39, "c": 11.68, "alpha": 99.8, "beta": 100.08, "gamma": 108.7}, "sites": [["Ru", "2i", 0.1558, 0.1937, 0.2341], ["H", "2i", 0.0281, 0.2262, 0.0013], ["H", "2i", 0.0276, 0.1504, 0.784], ["H", "2i", 0.0672, 0.3672, 0.5069], ["H", "2i", 0.0723, 0.5701, 0.6654], ["H", "2i", 0.0395, 0.1969, 0.5796], ["H", "2i", 0.1113, 0.4519, 0.7717], ["H", "2i", 0.139, 0.6903, 0.1428], ["H", "2i", 0.2056, 0.7813, 0.8737], ["H", "2i", 0.2249, 0.0888, 0.8614], ["H", "2i", 0.2379, 0.7788, 0.6008], ["H", "2i", 0.2346, 0.6919, 0.3683], ["H", "2i", 0.2461, 0.9597, 0.3461], ["H", "2i", 0.2506, 0.5121, 0.005], ["H", "2i", 0.2801, 0.324, 0.5713], ["H", "2i", 0.3519, 1.003, 0.6176], ["H", "2i", 0.3716, 0.917, 0.7446], ["H", "2i", 0.3566, 0.4741, 0.4251], ["H", "2i", 0.3977, 0.7483, 0.2047], ["H", "2i", 0.4114, 0.1706, 0.4407], ["H", "2i", 0.419, 0.4147, 0.8449], ["H", "2i", 0.4342, 0.6145, 0.6938], ["H", "2i", 0.4783, 0.3636, 0.0807], ["C", "2i", 0.0224, 0.5285, 0.742], ["C", "2i", 0.0551, 0.684, 0.8408], ["C", "2i", 0.0901, 0.0494, 0.7893], ["C", "2i", 0.0863, 0.9385, 0.6797], ["C", "2i", 0.0785, 0.3233, 0.0855], ["C", "2i", 0.099, 0.1378, 0.4077], ["C", "2i", 0.123, 0.2642, 0.5219], ["C", "2i", 0.2016, 0.581, 0.2929], ["C", "2i", 0.2522, 0.6422, 0.1824], ["C", "2i", 0.2703, 0.905, 0.6602], ["C", "2i", 0.2568, 0.4871, 0.0943], ["C", "2i", 0.2655, 0.0948, 0.3794], ["C", "2i", 0.2675, 0.0831, 0.1273], ["C", "2i", 0.3217, 0.4698, 0.3299], ["C", "2i", 0.4422, 0.4166, 0.2612], ["C", "2i", 0.454, 0.4637, 0.1429], ["O", "2i", 0.3424, 0.0122, 0.0677]], "relaxed_in": "r²SCAN+rVV10", "before_relaxation": {"source": "a measured one from the Crystallography Open Database", "space_group": "P-1", "cell": {"a": 7.4, "b": 8.555, "c": 11.976, "alpha": 99.61, "beta": 99.62, "gamma": 108.61}, "sites": [["Ru", "2i", 0.1631, 0.2016, 0.2363], ["H", "2i", 0.0265, 0.2445, 0.0099], ["H", "2i", 0.0356, 0.1376, 0.781], ["H", "2i", 0.0556, 0.3376, 0.5018], ["H", "2i", 0.0589, 0.563, 0.6759], ["H", "2i", 0.0673, 0.194, 0.57], ["H", "2i", 0.0946, 0.4613, 0.7738], ["H", "2i", 0.153, 0.68, 0.1425], ["H", "2i", 0.1814, 0.7572, 0.8723], ["H", "2i", 0.1881, 0.0656, 0.8551], ["H", "2i", 0.2242, 0.7857, 0.6186], ["H", "2i", 0.2263, 0.6818, 0.3529], ["H", "2i", 0.2495, 0.9786, 0.3566], ["H", "2i", 0.2607, 0.5083, 0.0174], ["H", "2i", 0.2637, 0.325, 0.552], ["H", "2i", 0.3271, 0.9824, 0.6221], ["H", "2i", 0.3451, 0.9177, 0.74], ["H", "2i", 0.3705, 0.4946, 0.4151], ["H", "2i", 0.3821, 0.7334, 0.202], ["H", "2i", 0.3986, 0.1718, 0.428], ["H", "2i", 0.4347, 0.4255, 0.8436], ["H", "2i", 0.4393, 0.5847, 0.6931], ["H", "2i", 0.4749, 0.3756, 0.0936], ["C", "2i", 0.016, 0.5267, 0.7445], ["C", "2i", 0.0427, 0.6787, 0.8381], ["C", "2i", 0.0747, 0.0388, 0.7889], ["C", "2i", 0.0749, 0.9325, 0.6821], ["C", "2i", 0.0851, 0.3231, 0.0889], ["C", "2i", 0.1042, 0.1407, 0.4036], ["C", "2i", 0.1245, 0.2598, 0.5167], ["C", "2i", 0.2006, 0.5809, 0.2885], ["C", "2i", 0.2534, 0.6394, 0.1803], ["C", "2i", 0.2589, 0.9019, 0.6641], ["C", "2i", 0.2615, 0.4854, 0.0967], ["C", "2i", 0.2684, 0.1007, 0.3765], ["C", "2i", 0.2766, 0.0917, 0.1314], ["C", "2i", 0.3214, 0.4729, 0.3289], ["C", "2i", 0.4397, 0.4248, 0.2617], ["C", "2i", 0.4543, 0.4672, 0.1463], ["O", "2i", 0.3455, 0.0211, 0.0727]]}}, "measured": ["Measured at 200 K: a = 7.400 Å, b = 8.555 Å, c = 11.976 Å, α = 99.61°, β = 99.62° and γ = 108.61° (Hiroi et al., Organometallics, 2014; COD 4084665). The relaxed volume is 6.6% smaller. In the measured cell, the relaxed fractional coordinates put every atom but H within 0.12 Å of its measured place, and every H within 0.27 Å. A measured place of H is often rough, above all where it was found with X-rays, which hardly see H and put it too near the atom that it is bonded to."], "notes_on_the_results": {"notes": ["DFT reaches this structure both by itself and after a learned potential has taken the relaxation's first steps. No distortion of lower symmetry was looked for, except any that an order of spins or orbitals brings, so the crystal may be unstable against one.", "Its volume ends 7% smaller than in the measured structure from which it began. The calculation leaves out thermal and zero-point expansion.", "The strongest bonds, judged by their lengths, form separate RuH₂₂C₁₆O groups, and the shortest contact between those is H–H at 2.23 Å. Between atoms other than H it is O–O at 3.04 Å.", "No moments survive from a start with parallel spins.", "The band gap is direct, at the zone-boundary point k = (0.5, −0.5, 0). Here k is in the reciprocal axes of the conventional cell."]}, "run_times": {"relaxation_and_ground_state": ["The learned potential PET-MAD, first guess at the structure, which DFT may not use (80 atoms): 70 s on 4 vCPUs (AMD EPYC).", "r²SCAN+rVV10 single point, 2 runs (80 atoms, 18 k-points, spin-polarised): 18 to 20 s each on 16 vCPUs.", "r²SCAN+rVV10 relaxation, 4 runs (80 atoms): from 17 s (12 k-points, 6 steps) to 39 s (18 k-points, 14 steps) on 16 vCPUs, summing to 1.7 min.", "r²SCAN+rVV10 single point with band energies, 2 runs (80 atoms, 18 k-points): 24 s (bands at 47 k-points) and 30 s (bands at 77 k-points) on 16 vCPUs (AMD EPYC).", "Together these used 57 vCPU-minutes."]}}